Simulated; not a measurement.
{"formula": "Rb2NaZnAs2", "space_group": "Ibam", "property": "band gap", "method": {"name": "HSE06, without phonons or spin–orbit coupling", "program": "dft", "known_error": "In our tests HSE06 and r²SCAN disagreed on which magnets are half-metals, as on Co₂MnSi and Co₂FeSi, and we have no test of one spin's gap against measurement."}, "notes": ["HSE06 exaggerates a metal's splitting of the spins, and can make a half-metal of one that really has no such gap, or no moments."], "caution": "The crystal's structure or ground state is in some doubt; see the notes after the results.", "structure": {"cell": {"a": 6.817, "b": 15.316, "c": 6.574}, "sites": [["Rb", "8j", 0.2398, 0.1722, 0], ["Na", "4a", 0, 0, 0.25], ["Zn", "4b", 0.5, 0, 0.25], ["As", "8j", 0.2063, 0.4102, 0]], "relaxed_in": "r²SCAN+rVV10", "starting_structure": "a calculated one from the Alexandria database"}, "values": {"band_gap_eV": 0.0, "gap_of_one_spin_eV": 1.83, "sizes_of_the_largest_moments_within_atomic_spheres_μB": {"As": 0.24}}, "ground_state": {"method": "r²SCAN+rVV10", "program": "dft", "energy_above_hull_meV_per_atom": 76, "band_gap_eV": 0.0, "magnetic_order": "ferromagnetic", "kind_of_order_is_decided_in_this_method": false}, "notes_on_the_results": {"notes": ["It is a half-metal in HSE06: the majority spin has a gap of 1.83 eV, with the Fermi level about 0.1 eV above the gap's lower edge.", "In r²SCAN+rVV10 it isn't a half-metal.", "The remaining notes are on the crystal's structure and ground state.", "The magnetic order is undecided, since the lowest states are too close to rank with confidence. DFT often gives a metal weak moments that the real one lacks, so this one's may not be real."]}, "run_times": {"this_property": ["HSE06 single point with band energies (12 atoms, 48 k-points, bands at 9 k-points, spin-polarised): 84 s on 16 vCPUs (Intel Xeon)."]}}